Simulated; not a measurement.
{"formula": "Zn3Mn2O7", "space_group": "Cmc2_1", "property": "magnetic ordering temperature, exchange couplings and magnons", "method": {"name": "r²SCAN+U (U = 1.7 eV on Mn) fit to collinear orders' energies, with a classical Monte Carlo", "program": "The DFT code and UppASD 6.0.2", "known_error": "On oxides and fluorides with a U it was mostly too low, and came within a quarter of the measured ordering temperature for 7 of 9 in our first test but only 1 of 11 in a second, where it gave 0.1 to 2 times the measured one, and it was far too high for a ferromagnetic iodide."}, "notes": ["The couplings are from the energies of collinear orders, with the relaxed crystal held. 20 runs were made, in cells of up to 48 atoms. The k-meshes have 45 to 120 points.", "The Curie–Weiss temperature is much rougher than an ordering temperature, and can have the wrong sign where couplings compete.", "A coupling's neighbours are the number of such pairs that an atom of its first site has, on average.", "With the same couplings, quantum spins S would have mean-field and Curie–Weiss temperatures (S + 1)/S times as large as these classical ones.", "With a U the couplings and magnons may still be too strong. Classical spins order too low, which can hide that in the temperature.", "The remaining notes are on the crystal's structure and ground state.", "In our tests on oxides, the gap in r²SCAN with a U missed measured ones by 0.5 eV on average, and was about as often too wide as too narrow.", "r²SCAN+U can choose the wrong magnetic order, or give one to a crystal that really has none."], "caution": "Some of these results are doubtful; see the notes after them.", "structure": {"cell": {"a": 17.787, "b": 5.039, "c": 5.121}, "sites": [["Zn", "4a", 0, 0.2462, 0], ["Zn", "8b", 0.1976, 0.2408, 0.1025], ["Mn", "8b", 0.1024, 0.2495, 0.545], ["O", "4a", 0, 0.3704, 0.6108], ["O", "8b", 0.0764, 0.0675, 0.2305], ["O", "8b", 0.132, 0.4373, 0.8502], ["O", "8b", 0.202, 0.1371, 0.4875]], "relaxed_in": "r²SCAN+U (U = 1.7 eV on Mn)", "starting_structure": "a calculated one from the Materials Project"}, "values": {"curie_temperature_K": 55, "mean_field_temperature_K": 68, "curie_weiss_temperature_K": 68, "model_keeps_the_order": true, "magnon_bandwidth_meV": 20, "spin_wave_stiffness_meV_Å2": 47, "exchange_stiffness_pJ_per_m": 0.99, "mean_spins_with_what_they_induce_μB": {"Mn": 3.0}, "chief_couplings": [{"pair": "Mn–Mn", "distance_Å": 3.59, "neighbours": 2, "J_meV": 1.94}, {"pair": "Mn–Mn", "distance_Å": 3.59, "neighbours": 2, "J_meV": 1.66}, {"pair": "Mn–Mn", "distance_Å": 3.64, "neighbours": 1, "J_meV": 3.62}, {"pair": "Mn–Mn", "distance_Å": 5.12, "neighbours": 2, "J_meV": 0.49}, {"pair": "Mn–Mn", "distance_Å": 5.12, "neighbours": 2, "J_meV": -0.38}, {"pair": "Mn–Mn", "distance_Å": 5.12, "neighbours": 2, "J_meV": -0.14}, {"pair": "Mn–Mn", "distance_Å": 5.82, "neighbours": 2, "J_meV": 1.05}, {"pair": "Mn–Mn", "distance_Å": 5.84, "neighbours": 2, "J_meV": 0.54}, {"pair": "Mn–Mn", "distance_Å": 7.18, "neighbours": 2, "J_meV": 1.87}]}, "ground_state": {"method": "r²SCAN+U", "program": "dft", "energy_above_hull_meV_per_atom": 80, "magnetic_order": "ferromagnetic"}, "notes_on_the_results": {"notes": ["They are fitted to E = −Σ J e·e over pairs of unit vectors, so a positive J favours parallel spins. There are 12 couplings, out to 7.2 Å, which take in those of longer bonds. Of the couplings, 3 are too small to tell from none, and taken as none. The fit has no separate term for one bond within that reach, at 7.18 Å, so its coupling is either missing or taken in by others. The fit misses the energies by 0.06 meV per spin, where those energies span 13 meV per spin.", "All of one atom's couplings add up to: Mn +17.7 meV.", "In the model this order is stable against every small turn, so no spiral, canting or other order lies lower.", "The magnons are from linear spin-wave theory without anisotropy. Their stiffness is the geometric mean of three principal values that run from 38 to 57 meV Å²."]}, "run_times": {"this_property": ["r²SCAN+U single point, 20 runs (spin-polarised): from 16 s (24 atoms, 120 k-points) to 40 s (48 atoms, 45 k-points) on 16 vCPUs (AMD EPYC), summing to 9.4 min.", "UppASD, classical Heisenberg Monte Carlo temperature scan with the model's ground state and spin waves (4 spins and 34 couplings per cell, supercells of some thousands of spins): 23 s on 16 vCPUs (AMD EPYC).", "Together these used 2.6 vCPU-hours."]}}